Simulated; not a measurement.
{"step": "CHCOH* → COH* + CH*", "face": "Rh(111)", "about": "Part of a network of reactions for the thermal atomic layer deposition of Rh on itself. The slab was cut from the crystal at rev-vdW-DF2's lattice (a = 3.811 Å), and is 6.6 Å thick, with its lowest 50% of atoms held. In rev-vdW-DF2's tests of this slab with Cl, CO and an adatom, a finer k-mesh than the energies' moved an energy of adsorption by up to 0.01 eV (0.6%), a wider cell (where the site was the same) by 0.04 eV (2.1%), and more held layers by 0.06 eV (3.0%), where the percentages are of those energies' mean size. The clean slab has no moment in rev-vdW-DF2, but r²SCAN+rVV10 has a magnetic state that is 3 meV an atom lower, which isn't used.", "method": "Plane-wave PAW DFT in our DFT code. rev-vdW-DF2 made the structures and vibrations, from starts that learned potentials proposed, and r²SCAN+rVV10, optB88-vdW and RPBE are single points on those structures. optB88-vdW is close kin to rev-vdW-DF2, so their agreement shows little, and RPBE has no dispersion, so it binds large fragments too weakly. A star marks what is adsorbed. Each fragment is alone in its cell on a clean face, where a film that grows is crowded and rough. Energies are electronic, with no zero-point energy unless they say so. The slab is Rh64, with its lowest 32 atoms held, in a cell of 1.01 nm² by 22.5 Å, with a dipole correction. Its k-mesh is 2×2 shifted for structures and 3×3 shifted for energies, which are extrapolated from a Gaussian smearing of 0.2 eV. Each energy had a search for lower electronic states. rev-vdW-DF2's also tested for a magnet, and the other methods have spin only where it found one. Wavenumbers are with the slab held still, so by the reduced mass the stretch of a bond to one of its atoms is too low, by up to about half where that atom is much the lighter. Reactants and products are each at their lowest found, and apart, from runs that aren't among those timed here. Free molecules and solids were relaxed in rev-vdW-DF2 too, in cells and meshes of their own, and each method has one cutoff for them and the slab. Atoms count as bonded within 1.22 times the sum of their covalent radii plus 0.1 Å, and hollows of different stacking aren't told apart.", "search": "The learned potential PET-MAD began 18 scans and 40 guesses with the bonds half made, and refined the lowest, which it also tried at 24 other places. Another learned potential climbed from 32 copies of the lowest tops. A second search began from a low pose of CHCOH* that DFT had relaxed, and DFT also tried pulling that apart. DFT tried 3 of the lowest paths, and a lower one may exist. Moves between sites and conformers are taken to be faster than the step. One calculator jumped between all these structures, which is the likely cause of any warning on its trajectory's energy.", "known_errors": ["Against 15 barriers of small molecules on Ru, Rh, Ir and NiAl, derived from measurements (three are those of functionals that match molecular beams, one of them RPBE), the mean absolute error was 0.41 eV (46% of the mean size) in rev-vdW-DF2, 0.50 (55%) in r²SCAN+rVV10, 0.35 (39%) in optB88-vdW and 0.16 (18%) in RPBE. On average rev-vdW-DF2 put the 7 from the gas 0.56 eV (77%) too low, the 5 splittings on the surface 0.29 eV (31%) too low and the 3 recombinations 0.28 eV (22%) too high. In rev-vdW-DF2, 29 differences between them of over 0.2 eV (0.87 on average) were 58% off, and 86% had the right sign. So rev-vdW-DF2 missed our pass mark (0.2 eV and 25%, with differences under 50% off and 85% right in sign). RPBE met it. Trends between faces are barely tested. No measured case had a halogen, a precursor or a large ligand, or was on Mo or a silicide.", "A random 162 steps were searched again on PET-MAD alone, about three times as hard and from another seed. In rev-vdW-DF2 its top was over 0.1 eV lower (about 14% of a typical barrier) in 24, and that much higher in 11. Only 10 of the lower ones were converged saddles that lead to the products, and those were at most 0.5 eV lower.", "As a test of the program alone, VASP made r²SCAN+rVV10 single points on the same structures for 1099 steps of smaller fragments without spin. Its barriers differed from our DFT code's by a mean 0.004 eV (0.6% of their mean size), and by at most 0.03."], "outcome": "On the lowest proposed path DFT found no saddle, and its start relaxed straight to the products. The top is no stationary point: DFT relaxed it with its reacting coordinates held where PET-MAD's path was highest, and with springs on any other bond within the adsorbate that was about to part.", "top_above_the_reactants_eV": {"r²SCAN+rVV10": 0.4, "optB88-vdW": 0.5, "RPBE": 0.49}, "top_above_the_free_molecule_eV": {"r²SCAN+rVV10": -3.42, "optB88-vdW": -2.88, "RPBE": -2.13, "signs": "agree"}, "reaction_energy_eV": {"rev-vdW-DF2": -0.57, "r²SCAN+rVV10": -0.67, "optB88-vdW": -0.51, "RPBE": -0.52, "range": "0.16 eV, 28% of their mean size (0.16 eV without RPBE)", "signs": "agree"}, "rates": {"about": "By transition-state theory, at kT/h over the highest in free energy of the top and the two sides, with no tunnelling, diffusion or count of equivalent paths. Where two fragments meet, a constant is per site, and is to be multiplied by both coverages. The adsorbate's atoms vibrate harmonically on a rigid slab, with imaginary modes and those under 50 cm⁻¹ raised to that, which understates the entropy of what is loosely bound.", "°C": [200, 300, 400], "forward": {"rev-vdW-DF2_zero_point_change_to_the_top_eV": -0.06, "rev-vdW-DF2_prefactor_over_the_top_at_300_°C_per_s": "2.5e+12", "log10_rate_constant_per_s": {"rev-vdW-DF2": [8.3, 9.1, 9.6], "r²SCAN+rVV10": [8.8, 9.4, 9.9], "optB88-vdW": [7.8, 8.6, 9.2], "RPBE": [7.8, 8.7, 9.3], "range": [1.0, 0.8, 0.7], "range_without_RPBE": [1.0, 0.8, 0.7]}}, "backward": {"rev-vdW-DF2_zero_point_change_to_the_top_eV": 0.02, "rev-vdW-DF2_prefactor_over_the_top_at_300_°C_per_s": "1.4e+12", "log10_rate_constant_per_s": {"rev-vdW-DF2": [1.1, 3.0, 4.4], "r²SCAN+rVV10": [0.5, 2.5, 3.9], "optB88-vdW": [1.2, 3.1, 4.4], "RPBE": [1.2, 3.1, 4.4], "range": [0.7, 0.6, 0.5], "range_without_RPBE": [0.7, 0.6, 0.5]}}, "from_the_gas": {"about": "Of an ideal gas that is trapped at every collision, and then either leaves or takes this step, on 15 sites a nm².", "collisions_per_site_and_s_at_10_Pa": [12000.0, 11000.0, 10000.0], "log10_chance_per_collision": {"rev-vdW-DF2": [0.0, 0.0, 0.0], "r²SCAN+rVV10": [0.0, 0.0, 0.0], "optB88-vdW": [0.0, 0.0, 0.0], "RPBE": [0.0, 0.0, 0.0], "range": [0.0, 0.0, 0.0], "range_without_RPBE": [0.0, 0.0, 0.0]}}}, "in_rev-vdW-DF2": {"apart": {"CHCOH*": "C to 2 Rh (×2)", "CH*": "C to 3 Rh", "COH*": "C to 3 Rh"}, "along_the_path": {"top": {"eV_against_the_top_on_the_structures_mesh": 0.0, "parting_C1–C3_Å": 2.27, "bonded": "C to 3 Rh (×2)"}, "after": {"eV_against_the_top_on_the_structures_mesh": -0.96, "parting_C1–C3_Å": 2.87, "bonded": "C to 3 Rh (×2)"}}, "at_the_top": {"bonds_to_the_slab_Å": {"C1–Rh(s)": [1.9, 2.01, 2.06], "C3–Rh(s)": [1.89, 1.99, 2.33]}, "own_bonds_Å": {"C1–H2": 1.1, "C3–O4": 1.32, "O4–H5": 0.98}, "bader_charge_e": -0.34, "bader_charges_e": {"C1": -0.33, "H2": 0.1, "C3": 0.4, "O4": -1.09, "H5": 0.59}, "work_function_eV": {"clean": 5.43, "with_it": 4.88}, "d_band_centre_of_the_bonded_atoms_when_clean_eV": -1.77, "largest_move_of_a_slab_atom_Å": 0.27, "wavenumbers_cm-1": "110i 196 236 321 346 387 482 561 624 715 846 1143 1270 2993 3538", "structure_Å": "C1 0.00 0.00 1.33; H2 -0.01 0.08 2.43; C3 0.31 -2.25 1.44; O4 0.27 -2.32 2.76; H5 -0.29 -3.08 3.03; Rh(s) -1.30 -1.07 0.23; Rh(s) 1.40 -1.07 0.27; Rh(s) 0.05 1.38 0.04; Rh(s) 0.04 -3.49 0.04"}}, "notes": ["Another path has a saddle in rev-vdW-DF2, at +0.28 eV from this top.", "No barrier was sought between the gas and its adsorbed state."], "run_times": ["a search for a fragment's poses with the learned potential PET-MAD (69 atoms): 316 s on 16 vCPUs (AMD EPYC).", "a search for a step's saddles with the learned potential PET-MAD, 2 runs (69 atoms): 1,226 to 1,263 s each on 16 vCPUs (AMD EPYC, Intel Xeon).", "rev-vdW-DF2 search for a saddle and its ends in our DFT code, with the learned potential PET-MAD choosing the steps, 4 runs (69 atoms): 554 to 2,462 s each on 16 vCPUs (AMD EPYC, Intel Xeon).", "rev-vdW-DF2 relaxation of a slab in our DFT code (64 atoms): 27 s on 16 vCPUs (AMD EPYC).", "rev-vdW-DF2 single point on a slab in our DFT code, with a search for lower electronic states, 3 runs (64 to 69 atoms): 21 to 475 s each on 16 vCPUs (AMD EPYC).", "r²SCAN+rVV10 single point on a slab in our DFT code, with a search for lower electronic states, 2 runs (64 to 69 atoms): 103 to 220 s each on 16 vCPUs (AMD EPYC).", "optB88-vdW single point on a slab in our DFT code, with a search for lower electronic states, 2 runs (64 to 69 atoms): 43 to 85 s each on 16 vCPUs (AMD EPYC).", "RPBE single point on a slab in our DFT code, with a search for lower electronic states, 2 runs (64 to 69 atoms): 26 to 55 s each on 16 vCPUs (AMD EPYC).", "searches for saddles and their ends with a learned potential, and not DFT (69 atoms): 12 s on one shared H100.", "rev-vdW-DF2 force constants of an adsorbate by finite differences in our DFT code (69 atoms): 384 s on 16 vCPUs (AMD EPYC)."]}